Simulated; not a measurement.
{"formula": "YAgTe2", "space_group": "P-42_1m", "property": "quasiparticle band gap", "method": {"name": "G₀W₀ from r²SCAN with the DFT code's correction for the incomplete basis, without phonons or spin–orbit coupling, but for the values that name the coupling", "program": "The DFT code, with the basis correction from", "known_error": "In our tests on 29 compounds of Ag, G₀W₀ from r²SCAN with the basis correction and the self-energy's diagonal alone missed 16 measured band gaps by 0.2 eV on average (by 7% in the median) and by 0.4 at worst, and was too wide in 4 and too narrow in 12. It lay from 0.27 eV below to 0.70 eV above the 13 measured optical gaps, which excitons can lower, and differed from them by 9% in the median. Spin–orbit coupling was included in those tests."}, "notes": ["For the gap with spin–orbit coupling, each band edge is moved as the coupling moves it in r²SCAN.", "Coordinates of k are in the reciprocal axes of the conventional cell."], "caution": "The crystal's structure or ground state is in some doubt; see the notes after the results.", "structure": {"cell": {"a": 7.114, "c": 4.633}, "sites": [["Ag", "2a", 0, 0, 0], ["Y", "2c", 0, 0.5, 0.2001], ["Te", "4e", 0.2026, 0.7026, 0.7129]], "relaxed_in": "r²SCAN+rVV10", "starting_structure": "a calculated one from the Materials Project"}, "values": {"band_gap_eV": 1.73, "gap_type": "indirect, but nearly direct", "valence_top_at": "Γ", "conduction_bottom_at": "near k = (0, 0, 0.06)", "least_direct_gap_eV": 1.77, "least_direct_gap_at": "Γ", "numerical_error_eV": 0.25, "quasiparticle_weight_at_valence_top": 0.78, "quasiparticle_weight_at_conduction_bottom": 0.78, "gap_between_the_same_states_in_r²SCAN_eV": 1.09, "gap_between_the_same_states_with_bare_exchange_eV": 6.8, "band_gap_with_spin_orbit_eV": 1.7, "least_direct_gap_with_spin_orbit_eV": 1.73}, "ground_state": {"method": "r²SCAN+rVV10", "program": "dft", "energy_above_hull_meV_per_atom": 2, "band_gap_eV": 1.07, "band_gap_with_spin_orbit_eV": 1.04, "magnetic_order": "none"}, "notes_on_the_results": {"notes": ["G₀W₀ starts from r²SCAN without rVV10, whose gap on this structure is 1.09 eV.", "At their nearest, the two edges' k-points lie 0.08 Å⁻¹ apart.", "On 64 k-points, with the screening and the empty bands cut off at 100 eV, G₀W₀'s gap is an unconverged 1.54 eV between the final edge states. Extrapolating the mesh, from 32 and 64 points, changes that by +0.01 eV. The DFT code's own correction for the incomplete basis, taken from two further runs on that finer mesh, one without it and one with it and with the program's own choice of bands and screening cutoff, changes it by +0.18 eV. An edge lies between the mesh's points, where the correction is interpolated. The numerical error is about ±0.25 eV, mostly from the basis. The basis's share of that error isn't measured for this crystal, but is taken as 40% of the correction, and at least 0.25 eV.", "The compact d levels of Ag converge very slowly with the basis in GW, so where they form a band edge, the gap rests on the DFT code's correction for that basis, and may be off by a few tenths of an eV.", "As is usual, this G₀W₀ takes only the self-energy's diagonal, and linearises the quasiparticle equation. The weights Z are from the runs without the basis correction.", "The DFT code gives the quasiparticle levels and their correction for the basis, and our own scripts extrapolate them in k-points and interpolate them onto a denser mesh of k-points.", "The remaining notes are on the crystal's structure and ground state.", "Only estimates put some other structures of this formula higher, so one may still be lower. They rest on stored DFT results in the DFT code's r²SCAN, shifted by a fit to the scale of the DFT code's r²SCAN+rVV10. Only the shift depends on structures that a learned potential relaxed."]}, "run_times": {"this_property": ["G₀W₀@r²SCAN quasiparticle energies with their ground state (8 atoms, 32 k-points, 594 bands, 100 eV screening cutoff): 98 s on 4 vCPUs (AMD EPYC).", "G₀W₀@r²SCAN quasiparticle energies with their ground state (8 atoms, 64 k-points, 594 bands, 100 eV screening cutoff): 51 s on 16 vCPUs (AMD EPYC).", "r²SCAN+rVV10 single point with band energies, 2 runs (8 atoms, 48 k-points): 10 s (bands at 2 k-points) and 22 s (bands at 11 k-points) on 4 vCPUs (Intel Xeon).", "G₀W₀@r²SCAN quasiparticle energies without the basis correction, with their ground state (8 atoms, 64 k-points, 594 bands, 100 eV screening cutoff): 5.8 min on 4 vCPUs (Intel Xeon).", "G₀W₀@r²SCAN quasiparticle energies with the basis correction, with their ground state (8 atoms, 64 k-points, 372 bands, 100 eV screening cutoff): 4.9 min on 4 vCPUs (Intel Xeon).", "r²SCAN single point, 2 runs (8 atoms): 10 s (48 k-points) and 25 s (160 k-points) on 4 vCPUs.", "r²SCAN single point with band energies, 5 runs (8 atoms, 48 k-points): from 8 s (bands at 2 k-points) to 16 s (bands at 46 k-points) on 4 vCPUs (Intel Xeon), summing to 59 s.", "r²SCAN+SOC single point with band energies (8 atoms, 48 k-points, with a search for the band edges over many further k-points): 17 s on 16 vCPUs (Intel Xeon).", "Together these used 76 vCPU-minutes."]}}